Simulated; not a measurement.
{"material": "Cmmm BiTi₈O₇(010) on P6₃/mmc Ti₂AlC(0001)", "family": "joints between two conductors", "design": {"substrate": "Ti2AlC", "film": "BiTi8O7", "fit": 1}, "method": "One abrupt interface between two stoichiometric slabs in vacuum, at 0 K, with the film strained to the substrate. Indices are on the axes of each space group's standard setting. Each crystal was relaxed beforehand in r²SCAN+rVV10 in VASP. The learned potential PET-MAD ranked its faces and endings, and with D3 chose the arrangement, and but for magnetic metals and some other magnets set the film's thinning and inner displacements and each slab's far face, which DFT holds as they are. r²SCAN+rVV10 in our DFT code (PAW, 480 eV, dipole correction) relaxed up to 6 Å on each side of the interface, and the same atoms of each slab alone, for up to three pairs of endings. The values are those of the pair with the highest work of separation less the cost of its two cuts, which is the potential's less what the bare slabs gain in DFT.", "check_against_measurements": {"summary": "The works were compared with published values for 30 pairs. The 6 pairs of solid elements, whose values rest on estimated surface energies, were 0.27 J/m² off (root mean square), but the 24 of a metal on a carbide, nitride or boride, mostly measured as liquid drops and then raised by 28% (the median by which the solid metals' calculated surface energies exceed their liquids' measured surface tensions), were 1.3 J/m² too high on average, and their differences hardly beat predicting none (1.15 against 1.26 J/m²). The work functions of 41 faces, nearly all of elements, were 0.31 eV off, and 0.11 eV too low on average. Works between other compounds, and the distance, are unchecked. About a fifth of the library was added after this comparison: most of its magnets, ordered alloys and semimetals, every crystal of over 24 atoms, and those with Pr, Nd or a noble gas.", "properties": {"work of separation": {"bar": "missed, with an error in a change of 1.18 J/m², against a bar of 0.45 and 1.44 for predicting no change", "least_change_taken_as_resolved": "1.45 J/m²"}, "contact potential": {"bar": "missed, with an error in a change of 0.41 eV, against a bar of 0.30 and 0.82 for predicting no change", "least_change_taken_as_resolved": "0.45 eV"}}}, "warnings": ["Nothing tests how far the two crystals would react in time, or whether this interface could be grown. Other faces, endings or oxygen contents can give very different values."], "substrate": {"formula": "Ti2AlC", "space_group": "P6_3/mmc", "lattice_lengths_A": [3.052, 3.052, 13.682], "face": "(0001)", "cells_in_the_ending": 1, "outer_planes_before_relaxing": "Ti, C at 1.1 Å, Ti at 2.3 Å", "on_the_relaxed_bare_face": "each element's outermost atom lies at a depth of 0.0 Å for Ti, 1.1 Å for C and 4.6 Å for Al", "bare_work_function_eV": 4.82}, "film": {"formula": "BiTi8O7", "space_group": "Cmmm", "lattice_lengths_A": [7.797, 16.784, 3.012], "face": "(010)", "cells_in_the_ending": 1, "outer_planes_before_relaxing": "BiTi₂O, O₂ at 2.0 Å, Ti₂O at 2.9 Å", "on_the_relaxed_bare_face": "each element's outermost atom lies at a depth of 0.0 Å for Bi, 0.1 Å for O and 0.3 Å for Ti", "note": "The lattice lengths are the unstrained crystal's, and the bare levels the strained film's.", "bare_work_function_eV": 3.19}, "fit": "2 cells of BiTi₈O₇(010) on 6 of Ti₂AlC(0001), with [001] along [11-20], in 48.4 Å² and 112 atoms; the film is strained by +1.7% and +1.3% in the plane and −0.6% along its normal", "values": {"work_of_separation_J_per_m2": 3.41, "shortest_distance_across_A": 2.34, "contact_potential_eV": -1.63}, "standard_errors": {}, "definitions": {"work_of_separation_J_per_m2": "The energy to part the interface into two relaxed slabs, with the film still strained.", "shortest_distance_across_A": "The shortest distance between an atom of the substrate and one of the film.", "contact_potential_eV": "The film's work function less the substrate's, on the bare faces that join."}, "search": ["the learned potential PET-MAD, with D3's dispersion, relaxed 32 placings of 4 pairs of endings, and has a work of separation of 3.65 J/m² for this one", "Ti₂AlC ends, before relaxing and in one cell of its face, in Ti, C at 1.1 Å, Ti at 2.3 Å", "BiTi₈O₇ ends, before relaxing and in one cell of its face, in BiTi₂O, O₂ at 2.0 Å, Ti₂O at 2.9 Å"], "other_endings": ["in the same DFT with BiTi₈O₇ ending in O₂, Ti₂O at 0.9 Å, Ti at 1.4 Å, Ti at 3.0 Å, which ranks 0.48 J/m² behind: contact potential −0.72 eV and work of separation 2.92 J/m², with a bare work function of 4.10 eV for BiTi₈O₇ and O–Ti nearest across (its joined cell's furthest atom, of O, moved 0.21 Å)"], "bonding": "shortest distance across 2.34 Å (O–Ti, the film's atom first); contacts within 1.17 times their covalent radii and 0.7 Å of both atoms' shortest: O–Ti 4.1 per nm² at 2.34–2.39 Å, Ti–Ti 16.5 per nm² at 2.86–2.99 Å, Bi–Ti 12.4 per nm² at 2.88–3.54 Å", "structure": {"cell_A": [[3.052, 0.0, 0.0], [0.0, 15.859, 0.0], [0.0, 0.0, 43.2]], "symbols": "Al Ti C Ti Al Ti C Ti Al Ti C Ti Al Ti C Ti Al Ti C Ti Al Ti C Ti Al Ti C Ti Al Ti C Ti Al Ti C Ti Al Ti C Ti Al Ti C Ti Al Ti C Ti O O Ti Ti O Ti Ti O Ti Ti O O Bi Ti Ti O O O Ti Ti O Ti Ti O Ti Ti O O Bi Ti Ti O O O Ti Ti O Ti Ti O Ti Ti O O Bi Ti Ti O O O Ti Ti O Ti Ti O Ti Ti O O Bi Ti Ti O", "substrate_atoms": 48, "positions_from_the_learned_potential_A": [[0.01, 1.76, 7.45], [1.53, 0.88, 9.69], [0.0, 15.86, 10.85], [0.0, 1.76, 12.0], [1.53, 0.88, 14.25], [3.02, 1.78, 16.52], [3.05, 15.85, 17.62], [1.51, 0.87, 18.76], [1.53, 4.4, 7.45], [0.0, 3.52, 9.69], [1.53, 2.64, 10.85], [1.53, 4.4, 12.0], [3.05, 3.52, 14.25], [1.48, 4.39, 16.54], [1.46, 2.64, 17.68], [2.93, 3.52, 18.92], [0.01, 7.05, 7.45], [1.53, 6.17, 9.69], [0.0, 5.29, 10.85], [0.0, 7.05, 12.0], [1.53, 6.17, 14.25], [3.04, 7.04, 16.5], [3.01, 5.27, 17.67], [1.49, 6.16, 18.78], [1.53, 9.69, 7.45], [0.0, 8.81, 9.69], [1.53, 7.93, 10.85], [1.53, 9.69, 12.0], [3.05, 8.81, 14.25], [1.57, 9.7, 16.49], [1.52, 7.94, 17.63], [0.0, 8.85, 18.73], [0.01, 12.33, 7.45], [1.53, 11.45, 9.69], [0.0, 10.57, 10.85], [0.0, 12.33, 12.0], [1.53, 11.45, 14.25], [0.05, 12.32, 16.5], [0.09, 10.59, 17.63], [1.71, 11.46, 18.88], [1.53, 14.98, 7.45], [0.0, 14.1, 9.69], [1.53, 13.21, 10.85], [1.53, 14.98, 12.0], [3.05, 14.1, 14.25], [1.53, 14.97, 16.48], [1.56, 13.2, 17.61], [0.02, 14.06, 18.73], [0.97, 1.97, 35.75], [0.97, 5.02, 35.74], [2.5, 1.04, 34.95], [2.5, 5.95, 34.95], [0.97, 15.39, 34.86], [0.97, 3.49, 34.58], [0.97, 7.46, 32.87], [0.97, 3.5, 32.56], [2.5, 2.06, 32.43], [2.5, 4.93, 32.43], [0.97, 0.99, 31.54], [0.97, 6.0, 31.55], [2.5, 3.49, 29.55], [0.98, 6.15, 29.56], [0.97, 0.83, 29.55], [2.5, 15.38, 29.55], [0.97, 6.01, 27.55], [0.97, 0.97, 27.55], [2.49, 4.95, 26.69], [2.5, 2.03, 26.68], [0.97, 3.49, 26.57], [0.97, 15.38, 26.17], [0.99, 3.49, 24.61], [0.96, 15.38, 24.2], [2.53, 6.0, 24.11], [2.52, 0.99, 24.1], [1.02, 4.92, 23.27], [1.01, 2.07, 23.27], [2.64, 7.38, 21.18], [1.12, 2.15, 21.29], [1.14, 4.81, 21.29], [2.67, 3.49, 21.2], [0.97, 9.89, 35.75], [0.97, 12.95, 35.74], [2.5, 8.97, 34.95], [2.5, 13.88, 34.95], [0.97, 7.46, 34.86], [0.97, 11.42, 34.58], [0.97, 15.39, 32.87], [0.97, 11.43, 32.56], [2.5, 9.99, 32.43], [2.5, 12.86, 32.43], [0.97, 8.92, 31.54], [0.97, 13.93, 31.55], [2.5, 11.42, 29.55], [0.98, 14.08, 29.56], [0.97, 8.76, 29.55], [2.5, 7.45, 29.55], [0.97, 13.94, 27.55], [0.97, 8.9, 27.55], [2.49, 12.88, 26.69], [2.5, 9.96, 26.68], [0.97, 11.42, 26.57], [0.97, 7.45, 26.17], [0.94, 11.42, 24.59], [0.97, 7.46, 24.19], [2.45, 13.92, 24.1], [2.47, 8.92, 24.1], [0.9, 12.85, 23.25], [0.92, 9.98, 23.24], [2.53, 15.43, 21.2], [0.72, 10.09, 21.25], [0.71, 12.77, 21.25], [2.22, 11.43, 21.18]], "relaxed_positions_A": [[0.01, 1.76, 7.45], [1.53, 0.88, 9.69], [0.0, 15.86, 10.85], [0.0, 1.76, 12.0], [1.53, 0.88, 14.25], [3.04, 1.79, 16.52], [3.08, 15.86, 17.65], [1.54, 0.89, 18.77], [1.53, 4.4, 7.45], [0.0, 3.52, 9.69], [1.53, 2.64, 10.85], [1.53, 4.4, 12.0], [3.05, 3.52, 14.25], [1.48, 4.39, 16.54], [1.49, 2.66, 17.68], [2.94, 3.53, 18.95], [0.01, 7.05, 7.45], [1.53, 6.17, 9.69], [0.0, 5.29, 10.85], [0.0, 7.05, 12.0], [1.53, 6.17, 14.25], [3.04, 7.05, 16.51], [3.01, 5.28, 17.66], [1.49, 6.16, 18.79], [1.53, 9.69, 7.45], [0.0, 8.81, 9.69], [1.53, 7.93, 10.85], [1.53, 9.69, 12.0], [3.05, 8.81, 14.25], [1.57, 9.72, 16.5], [1.52, 7.94, 17.65], [0.01, 8.85, 18.76], [0.01, 12.33, 7.45], [1.53, 11.45, 9.69], [0.0, 10.57, 10.85], [0.0, 12.33, 12.0], [1.53, 11.45, 14.25], [0.08, 12.33, 16.52], [0.09, 10.59, 17.66], [1.71, 11.46, 18.92], [1.53, 14.98, 7.45], [0.0, 14.1, 9.69], [1.53, 13.21, 10.85], [1.53, 14.98, 12.0], [3.05, 14.1, 14.25], [1.56, 14.98, 16.5], [1.6, 13.2, 17.64], [0.06, 14.07, 18.76], [0.91, 1.93, 35.82], [0.91, 4.99, 35.82], [2.44, 1.01, 35.02], [2.43, 5.92, 35.02], [0.91, 15.36, 34.93], [0.91, 3.46, 34.65], [0.91, 7.43, 32.95], [0.91, 3.47, 32.63], [2.44, 2.03, 32.51], [2.44, 4.9, 32.51], [0.91, 0.96, 31.62], [0.91, 5.97, 31.62], [2.43, 3.46, 29.62], [0.91, 6.11, 29.63], [0.91, 0.8, 29.62], [2.43, 15.35, 29.63], [0.91, 5.98, 27.63], [0.91, 0.94, 27.62], [2.43, 4.92, 26.76], [2.43, 2.0, 26.76], [0.91, 3.46, 26.65], [0.91, 15.35, 26.25], [0.94, 3.46, 24.68], [0.89, 15.36, 24.24], [2.5, 5.97, 24.16], [2.46, 0.96, 24.16], [1.0, 4.88, 23.34], [0.96, 2.04, 23.33], [2.62, 7.35, 21.18], [1.13, 2.15, 21.3], [1.16, 4.78, 21.3], [2.69, 3.48, 21.28], [0.91, 9.86, 35.82], [0.91, 12.92, 35.82], [2.44, 8.94, 35.02], [2.43, 13.85, 35.02], [0.91, 7.43, 34.93], [0.91, 11.39, 34.65], [0.91, 15.36, 32.95], [0.91, 11.4, 32.63], [2.44, 9.96, 32.51], [2.44, 12.83, 32.51], [0.91, 8.89, 31.62], [0.91, 13.9, 31.62], [2.43, 11.39, 29.62], [0.91, 14.04, 29.63], [0.91, 8.73, 29.62], [2.43, 7.42, 29.63], [0.91, 13.91, 27.63], [0.91, 8.87, 27.62], [2.43, 12.85, 26.76], [2.43, 9.93, 26.76], [0.91, 11.39, 26.65], [0.91, 7.42, 26.25], [0.88, 11.39, 24.68], [0.93, 7.43, 24.24], [2.37, 13.9, 24.16], [2.4, 8.89, 24.16], [0.81, 12.82, 23.33], [0.85, 9.96, 23.31], [2.28, 15.34, 21.21], [0.61, 10.09, 21.28], [0.59, 12.73, 21.29], [2.1, 11.42, 21.27]], "largest_force_eV_per_A": 0.049}, "run_times": ["structure search with the learned potential PET-MAD and D3 (112 atoms): 196 s on 16 vCPUs (AMD EPYC).", "r²SCAN+rVV10 relaxation of a slab in our DFT code, 5 runs (48 to 112 atoms): 51 to 484 s each on 16 vCPUs (AMD EPYC).", "r²SCAN+rVV10 single point of a slab in our DFT code, 5 runs (48 to 112 atoms): 25 to 181 s each on 16 vCPUs (AMD EPYC, Intel Xeon)."]}